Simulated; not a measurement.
{"series": "β-Hydride elimination from vinyl in Hf(vinyl)Z3, in the gas", "what_changes": "the ligand Z, which stays", "about": "These values are gathered from the members' own records, and the series may have further members that aren't given here. A pair of members is compared in the methods that have both. The methods disagree on it if two put it in opposite orders, each by more than any stated margin, and it's otherwise too close to tell if one is within that margin. Signs are counted likewise. A percentage is null where the mean size is within the margin. Agreement between methods doesn't show that they're right.", "quantities": [{"quantity": "the reaction's enthalpy at 298 K, in kJ/mol", "methods_and_checks": ["Single points, in Gaussian bases, on PBE0-D3(BJ) structures, with shared vibrational and spin–orbit terms. CCSD(T) is in a triple-zeta basis, with MP2's correction to quadruple zeta. A member may never have been made. The check that follows covers only the members that are marked as within it. On 16 measured enthalpies of reductive elimination (of H2, CH4, SiH4 or a halogen, mostly from groups 13 and 14), ωB97M-V is off by a mean of 11 kJ/mol (3.7%), and passes the marks that were set beforehand."], "members": [{"member": "Hf(vinyl)4 (Z = vinyl, vinyl)", "ωB97M-V": 182.6, "PBE0-D3(BJ)": 197.6, "r²SCAN-D4": 195.4, "ωB97M(2)": 176.2, "CCSD(T)": 177.6}, {"member": "Hf(vinyl)Cl3 (Z = Cl)", "ωB97M-V": 190.0, "PBE0-D3(BJ)": 213.1, "r²SCAN-D4": 207.5, "ωB97M(2)": 190.3, "CCSD(T)": 187.2}, {"member": "Hf(vinyl)(NMe2)3 (Z = NMe2, dimethylamido)", "ωB97M-V": 179.3, "PBE0-D3(BJ)": 199.9, "r²SCAN-D4": 192.4, "ωB97M(2)": 177.6, "CCSD(T)": 176.0}, {"member": "Hf(vinyl)(OMe)3 (Z = OMe, methoxo)", "ωB97M-V": 175.3, "PBE0-D3(BJ)": 196.0, "r²SCAN-D4": 189.6, "ωB97M(2)": 173.7, "CCSD(T)": 172.6}], "agreement": {"margin": 4.0, "all methods": {"on_each_member's_sign": {"agree": 4, "disagree": 0}, "on_each_pair's_order": {"agree": 3, "disagree": 0, "too_close_to_tell": 3}}, "PBE0-D3(BJ) against ωB97M-V": {"on_each_member's_sign": {"agree": 4, "disagree": 0}, "on_each_pair's_order": {"agree": 3, "disagree": 0, "too_close_to_tell": 3}, "mean_difference": 19.8, "mean_absolute_difference_as_percent_of_the_mean_size": 10.9, "mean_absolute_difference_in_changes_between_members_as_percent_of_their_mean_size": 51.5}, "r²SCAN-D4 against ωB97M-V": {"on_each_member's_sign": {"agree": 4, "disagree": 0}, "on_each_pair's_order": {"agree": 4, "disagree": 0, "too_close_to_tell": 2}, "mean_difference": 14.4, "mean_absolute_difference_as_percent_of_the_mean_size": 7.9, "mean_absolute_difference_in_changes_between_members_as_percent_of_their_mean_size": 32.3}, "ωB97M(2) against ωB97M-V": {"on_each_member's_sign": {"agree": 4, "disagree": 0}, "on_each_pair's_order": {"agree": 3, "disagree": 0, "too_close_to_tell": 3}, "mean_difference": -2.35, "mean_absolute_difference_as_percent_of_the_mean_size": 1.4, "mean_absolute_difference_in_changes_between_members_as_percent_of_their_mean_size": 42.6}, "CCSD(T) against ωB97M-V": {"on_each_member's_sign": {"agree": 4, "disagree": 0}, "on_each_pair's_order": {"agree": 4, "disagree": 0, "too_close_to_tell": 2}, "mean_difference": -3.45, "mean_absolute_difference_as_percent_of_the_mean_size": 1.9, "mean_absolute_difference_in_changes_between_members_as_percent_of_their_mean_size": 15.6}}}, {"quantity": "the saddle point's enthalpy over the separate reactants at 298 K, in kJ/mol", "methods_and_checks": ["Single points, in Gaussian bases, on PBE0-D3(BJ) structures, with shared vibrational and spin–orbit terms. CCSD(T) is in a triple-zeta basis, with MP2's correction to quadruple zeta. A member may never have been made. The check that follows covers only the members that are marked as within it. A check on 9 measured activation energies (of β-hydride elimination from alkyls of B, Al and Ga, and of the decay of SiH4, Si2H6 and GeH4) missed its marks, as only 5 gave a saddle in PBE0. With ωB97M-V added for such saddles, 9 of the same cases give one, and ωB97M-V is off by a mean of 10 kJ/mol (6.3%), and most on Si2H6, whose saddle lies under its products. Its changes between like molecules are 83% off, and too few are clear for a verdict."], "members": [{"member": "Hf(vinyl)4 (Z = vinyl, vinyl)", "note": "PBE0-D3(BJ) gave no saddle here that could be followed down to both sides, so for this barrier the structures and vibrations of the saddle and the reactants are ωB97M-V's. In enthalpy the saddle lies below the separate products, so parting those takes more than this barrier.", "ωB97M-V": 169.5, "PBE0-D3(BJ)": 179.3, "r²SCAN-D4": 174.0, "ωB97M(2)": 167.0, "CCSD(T)": 169.9}, {"member": "Hf(vinyl)Cl3 (Z = Cl)", "note": "In enthalpy the saddle lies below the separate products, so parting those takes more than this barrier.", "ωB97M-V": 169.8, "PBE0-D3(BJ)": 183.1, "r²SCAN-D4": 178.1, "ωB97M(2)": 169.7, "CCSD(T)": 171.8}, {"member": "Hf(vinyl)(NMe2)3 (Z = NMe2, dimethylamido)", "ωB97M-V": 195.2, "PBE0-D3(BJ)": 200.6, "r²SCAN-D4": 191.3, "ωB97M(2)": 193.4, "CCSD(T)": 195.6}, {"member": "Hf(vinyl)(OMe)3 (Z = OMe, methoxo)", "ωB97M-V": 201.3, "PBE0-D3(BJ)": 208.8, "r²SCAN-D4": 199.3, "ωB97M(2)": 201.3, "CCSD(T)": 203.9}], "agreement": {"margin": 4.0, "all methods": {"on_each_member's_sign": {"agree": 4, "disagree": 0}, "on_each_pair's_order": {"agree": 5, "disagree": 0, "too_close_to_tell": 1}}, "PBE0-D3(BJ) against ωB97M-V": {"on_each_member's_sign": {"agree": 4, "disagree": 0}, "on_each_pair's_order": {"agree": 5, "disagree": 0, "too_close_to_tell": 1}, "mean_difference": 9.0, "mean_absolute_difference_as_percent_of_the_mean_size": 4.9, "mean_absolute_difference_in_changes_between_members_as_percent_of_their_mean_size": 21.5}, "r²SCAN-D4 against ωB97M-V": {"on_each_member's_sign": {"agree": 4, "disagree": 0}, "on_each_pair's_order": {"agree": 5, "disagree": 0, "too_close_to_tell": 1}, "mean_difference": 1.73, "mean_absolute_difference_as_percent_of_the_mean_size": 2.5, "mean_absolute_difference_in_changes_between_members_as_percent_of_their_mean_size": 35.7}, "ωB97M(2) against ωB97M-V": {"on_each_member's_sign": {"agree": 4, "disagree": 0}, "on_each_pair's_order": {"agree": 5, "disagree": 0, "too_close_to_tell": 1}, "mean_difference": -1.1, "mean_absolute_difference_as_percent_of_the_mean_size": 0.6, "mean_absolute_difference_in_changes_between_members_as_percent_of_their_mean_size": 7.6}, "CCSD(T) against ωB97M-V": {"on_each_member's_sign": {"agree": 4, "disagree": 0}, "on_each_pair's_order": {"agree": 5, "disagree": 0, "too_close_to_tell": 1}, "mean_difference": 1.35, "mean_absolute_difference_as_percent_of_the_mean_size": 0.7, "mean_absolute_difference_in_changes_between_members_as_percent_of_their_mean_size": 6.8}}}]}